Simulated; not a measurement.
{"formula": "CaMgNiH4", "space_group": "P2_13", "property": "Seebeck coefficient against doping and temperature", "of": {"carriers": "holes"}, "method": {"name": "Boltzmann equation at a constant relaxation time, on r²SCAN's bands with spin–orbit coupling", "program": "The DFT code and BoltzTraP2 26.3.1", "known_error": "In our only tests with gaps over 1 eV in r²SCAN, on three oxides and TiCoSb, whose gaps reach 2.2 eV, it fell short of all 14 measured coefficients, typically by a third."}, "notes": ["BoltzTraP2 interpolated the bands from 101 k-points that symmetry leaves distinct, and misses further points near the edges by about 2 meV.", "Each mass is that of one parabolic band with as many holes and the same conductivity or Seebeck coefficient.", "While one sign of carrier conducts, the coefficient depends on how the relaxation time changes with energy, and not on its length. The second set of values has scattering in proportion to the density of states, which in doped crystals missed measurements by more, nearly always falling short, and sometimes had the wrong sign.", "Doping only moves the Fermi level in the static crystal's bands, which is crude at 10²¹ per cm³. Phonon drag and polarons are left out, and whether the crystal can be so doped or so heated isn't calculated.", "The remaining notes are on the crystal's structure and ground state.", "The gap in r²SCAN is typically 20 to 30% too narrow, by our tests."], "caution": "Some of these results are doubtful; see the notes after them.", "structure": {"cell": {"a": 6.697}, "sites": [["Ca", "4a", 0.3212, 0.3212, 0.3212], ["Mg", "4a", 0.6643, 0.6643, 0.6643], ["Ni", "4a", 0.0461, 0.0461, 0.0461], ["H", "4a", 0.9103, 0.9103, 0.9103], ["H", "12b", 0.0483, 0.561, 0.2407]], "relaxed_in": "r²SCAN", "starting_structure": "a calculated one from the Materials Project"}, "values": {"net_doping_per_cm3": [1e+18, 1e+19, 1e+20, 1e+21], "seebeck_coefficient_microvolt_per_K": {"300 K": [751, 553, 355, 160], "600 K": [807, 608, 410, 212], "900 K": [839, 640, 442, 244]}, "seebeck_coefficient_with_scattering_by_density_of_states_microvolt_per_K": {"300 K": [708, 510, 314, 131], "600 K": [787, 589, 391, 196], "900 K": [827, 629, 431, 234]}, "conductivity_over_relaxation_time_1e18_per_ohm_m_s": {"300 K": [0.014, 0.14, 1.4, 13], "600 K": [0.0096, 0.096, 0.95, 8.8], "900 K": [0.0073, 0.073, 0.72, 6.8]}, "fermi_level_below_the_valence_band_top_eV": {"300 K": [-0.17, -0.11, -0.05, 0.02], "600 K": [-0.39, -0.27, -0.15, -0.03], "900 K": [-0.63, -0.45, -0.27, -0.09]}, "conductivity_mass_in_electron_masses": {"300 K": [2.0, 2.0, 2.0, 2.2], "600 K": [2.9, 2.9, 3.0, 3.2], "900 K": [3.9, 3.9, 3.9, 4.1]}, "seebeck_mass_in_electron_masses": {"300 K": [7.4, 7.4, 7.3, 6.7], "600 K": [5.7, 5.7, 5.6, 5.3], "900 K": [4.8, 4.8, 4.8, 4.6]}, "highest_power_factor_over_relaxation_time_1e10_W_per_m_K2_s": {"300 K": 33, "600 K": 39, "900 K": 41}, "doping_at_that_power_factor_per_cm3": {"300 K": 8e+20, "600 K": 1e+21, "900 K": 1e+21}, "seebeck_coefficient_at_that_power_factor_microvolt_per_K": {"300 K": 183, "600 K": 212, "900 K": 244}, "gap_of_these_bands_eV": 2.16}, "ground_state": {"method": "r²SCAN", "program": "dft", "energy_above_hull_meV_per_atom": 0, "magnetic_order": "none"}, "notes_on_the_results": {"notes": ["The bands have a gap of 2.16 eV, against a gap of 2.17 eV without spin–orbit coupling.", "Within 0.3 eV of their top, the valence bands have maxima at a point near k = (0.4, 0.4, 0.02) (12 valleys, in one spin–orbit branch), at M (3 valleys, shared by 3 bands of one spin, 0.01 eV lower), at a point near k = (0.5, 0.5, 0.33) (one valley, 0.16 eV lower), at a point near k = (0.5, 0.5, 0.35) (6 valleys, 0.17 eV lower) and further off at other points. Here k is in the reciprocal axes of the conventional cell. Valleys with a barrier of under 15 meV between them count as one. Where the coupling parts the spins, a valley that is named for a point may lie beside it.", "The highest power factor is sought among the dopings of 10¹⁷ to 10²¹ per cm³ that give the coefficient the carriers' own sign, and leave the Fermi level within 0.5 eV of the gap. At 600 and 900 K it is still rising at one of those limits."]}, "run_times": {"this_property": ["r²SCAN+SOC single point with band energies, 3 runs (28 atoms, 32 k-points): from 35 s (bands at 15 k-points) to 2.4 min (bands at 90 k-points) on 16 vCPUs (Intel Xeon), summing to 3.9 min.", "BoltzTraP2, band interpolation and Boltzmann transport (28 atoms, 42 bands, 101 irreducible k-points): 5 s on 4 vCPUs (AMD EPYC).", "BoltzTraP2, band interpolation and search for valleys (28 atoms, 42 bands, 101 irreducible k-points): 2 s on 4 vCPUs (AMD EPYC).", "Together these used 63 vCPU-minutes."]}}